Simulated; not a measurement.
{"formula": "SrSc2S4", "space_group": "Pnma", "property": "point defect", "of": {"defect": "Li on Sr's site"}, "method": {"name": "HSE06 supercell at one k-point, with the atoms held where r²SCAN left them after a search in PBEsol, and corrected for its size", "program": "VASP 6.6.1, with our DFT code for the band gap and the permittivities, and pydefect 0.10.1 for the correction", "known_error": "Only two deep acceptors' levels were checked, which were 0.06 and 0.13 eV deeper than measured; it binds localised holes less deeply than our study in r²SCAN, by up to 2 eV in the widest gaps."}, "notes": ["Charges from +1 to −1 were calculated, in a supercell of 84 atoms whose images lie 11.4 Å apart. There, at one mean-value k-point, away from Γ, VASP relaxed eleven defect structures with PBEsol, and then, with r²SCAN, the best at each charge that the defect held. A relaxation stops, often at its first step in the second functional, once it is predicted to gain under 4 meV more in the first or 8 meV in the second, and that gain is counted. One that runs out of steps may have up to 50 meV left. The size correction (after Kumagai and Oba) uses a static permittivity of 15.1 to 18.8 by axis.", "This Li has no valence electron left to give once the defect's charge is −1, so at +1 the further holes are on the host's atoms. Only the nearest neighbours are listed, so longer bonds may be left out.", "The remaining notes are on the crystal's structure and ground state.", "The gap in r²SCAN is typically 20 to 30% too narrow, by our tests."], "caution": "Some of these results are doubtful; see the notes after them.", "values": {"host_band_gap_eV": 2.33, "stable_charges": [1, -1], "further_charges_may_be_stable": true, "transition_levels": [{"charges": "+1/-1", "above_valence_band_eV": 0.06, "below_conduction_band_eV": 2.27}]}, "structure": {"cell": {"a": 11.692, "b": 3.793, "c": 13.707}, "sites": [["Sr", "4c", 0.2392, 0.25, 0.1661], ["Sc", "4c", 0.0598, 0.25, 0.3903], ["Sc", "4c", 0.0811, 0.25, 0.9014], ["S", "4c", 0.0863, 0.25, 0.5747], ["S", "4c", 0.2964, 0.25, 0.8398], ["S", "4c", 0.3777, 0.25, 0.5269], ["S", "4c", 0.4721, 0.25, 0.2844]], "relaxed_in": "r²SCAN", "starting_structure": "a measured one from the Crystallography Open Database"}, "ground_state": {"method": "r²SCAN", "program": "our DFT code", "energy_above_hull_meV_per_atom": 0, "magnetic_order": "none"}, "notes_on_the_results": {"notes": ["VASP then ran HSE06 on three of the defect's structures and on the perfect cell, with the atoms held. Those are the states that were stable in r²SCAN or might become so, and the hybrid hasn't tested any other charge. The valence-band top is the perfect cell's highest level, moved by r²SCAN's step from its k-point to the true top, and the gap of 2.3 eV is HSE06's by our DFT code.", "As the Fermi level rises through the gap, the defect's charge goes from +1 to −1. (+1/−1) lies 0.06 eV above the valence-band top and 2.27 eV below the conduction-band bottom. It takes more than one electron at once, but there the charge 0 lies 0.03 eV higher by a hydrogen-like estimate, so near that a negative U isn't shown.", "Counting from the valence-band top, the study from r²SCAN's energies, in the same gap, has (0/−1) at 0.10 eV. That study's energy at a charge of 0 isn't plain r²SCAN's, whose self-interaction tends to spread a carrier. The trapped hole's energy is taken from its orbital, as calculated in the same structure without that carrier.", "At a charge of −1, it has 5 S at 2.53 to 2.78 Å and 1 Sc at 3.07 Å, where Sr had 8 S at 3.02 to 3.19 Å (of which 4 S are now 4.09 to 4.60 Å away), and lies 1.7 Å off the site. At a charge of +1, it has 7 S at 2.47 to 3.09 Å, where Sr had 8 S at 3.02 to 3.19 Å (of which 1 S is now 3.92 Å away), and lies 0.8 Å off the site, and 2 S atoms have moved 0.9 to 1.0 Å towards the defect's site, and two S have formed a bond of 2.10 Å.", "No starting structure put a second hole into the first one's distortion, so a state with two may lie lower than any here, which would deepen its level or add one.", "A charge of 0 came out stable in r²SCAN, and here its energy is only an estimate, so the level that skips it may be false.", "The level (+1/−1) lies so near the valence-band top that the charge +1 may not be stable."]}, "run_times": {"this_property": ["Our DFT code, r²SCAN single point (28 atoms, 20 k-points): 49 s on 4 vCPUs (Intel Xeon Platinum 8259CL).", "Our DFT code, HSE06 single point with band energies (28 atoms, 24 k-points, bands at 2 k-points): 4.1 min on 32 vCPUs (AMD EPYC).", "Our DFT code, r²SCAN single point with band energies (28 atoms, 48 k-points, bands at 4 k-points): 11 s on 16 vCPUs (AMD EPYC).", "Our DFT code, r²SCAN DFPT Γ-point phonons, permittivity and Born charges with their ground state (28 atoms, 24 k-points, further k-points of its own for the field's response): 2.6 min on 16 vCPUs (AMD EPYC).", "pydefect, finite-size charge corrections, 25 runs: 2 to 3 s each on 4 vCPUs, summing to 62 s.", "Its runs, timed or not, include those on the perfect crystal, and the semilocal search for the defect's structures."]}}